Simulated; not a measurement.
{"formula": "VO2", "space_group": "P2_1/c", "property": "core-level binding energy in X-ray photoemission", "of": {"line": "V 2p3/2"}, "method": {"name": "r²SCAN+U (U = 1 eV on V) without the valence electrons' spin–orbit coupling, with a core electron taken out of one atom in a supercell of 72 atoms, and the valence electrons relaxed (ΔSCF)", "program": "dft", "known_error": "We have set no line with a U against a measurement. Without one, r²SCAN's own energies in crystals with a gap were usually too high, by up to 1.3 eV for a 1s line and 3.8 for others."}, "notes": ["Counted from the valence band's top, an energy tells as much of that top as of the atom's charge, and a spectrum that is counted from the Fermi level would lie higher.", "Whether the hole leaves its atom in the same spin state wasn't checked.", "The energies are the calculation's own, with no measured line to set their scale. In the supercell, the DFT code's search for a lower state of the electrons was off. Satellites, vibrations and surfaces are left out.", "The remaining notes are on the crystal's structure and ground state.", "A real form can lie above another if it is made at high pressure or temperature. DFT can also misrank two forms, as r²SCAN puts rutile above anatase, and hcp Co above bcc.", "r²SCAN+U can choose the wrong magnetic order, or give one to a crystal that really has none.", "A U can give moments to a compound with one d electron that really has none, as it does the metal SrVO₃, and VO₂, whose ions really pair."], "caution": "Some of these results are doubtful; see the notes after them.", "values": {"binding_energy_from_the_valence_band_top_eV": 515.75, "counted_from": "the valence band's top"}, "structure": {"cell": {"a": 5.362, "b": 4.457, "c": 5.35, "beta": 111.94}, "sites": [["V", "4e", 0.2482, 0.01, 0.2364], ["O", "4e", 0.1021, 0.7019, 0.4053], ["O", "4e", 0.4017, 0.2005, 0.6085]], "relaxed_in": "r²SCAN+U (U = 1 eV on V)", "starting_structure": "a measured one from the Crystallography Open Database"}, "ground_state": {"method": "r²SCAN+U", "program": "dft", "energy_above_hull_meV_per_atom": 9, "magnetic_order": "ferromagnetic", "kind_of_order_is_decided_in_this_method": false}, "notes_on_the_results": {"notes": ["The spins were started in the crystal's ferromagnetic order. The calculated moment on V, if it is real, would split the line into a multiplet. The hole's spin is lined up with it in the cheaper way, and only that one energy is given.", "The hole leaves the supercell charged. The DFT code adds 0.22 eV for its periodic images, with the electrons' permittivity of 9.6 to 11.2 that it gives in PBEsol+U.", "The DFT code warns that with a hole the electrons may not have ended in the intended state or in the lowest, so that energy is less sure.", "The remaining notes are on the crystal's structure and ground state.", "The crystal lies 9 meV per atom above another structure of this formula, one from our own calculations in space group P2_1/c too but with its atoms arranged differently.", "The magnetic order is undecided, since the lowest states are too close to rank with confidence.", "The gap depends on the order: in r²SCAN+U and on the same k-points, another state, with opposed spins and no net moment, has a gap that is 0.41 eV wider."]}, "run_times": {"this_property": ["r²SCAN+U single point (12 atoms, 72 k-points, spin-polarised): 14 s on 4 vCPUs (AMD EPYC).", "r²SCAN+U single point (12 atoms, 216 k-points, spin-polarised): 9 s on 16 vCPUs (AMD EPYC).", "PBEsol+U DFPT permittivity and Born charges with their ground state (12 atoms, 256 k-points, 512-point k-mesh for the field's response in a reduced basis, spin-polarised): 3.3 min on 16 vCPUs (AMD EPYC).", "pydefect, image-charge correction: 2 s on 4 vCPUs (AMD EPYC).", "r²SCAN+U ΔSCF core-level binding energy from a ground state and a core-hole run (72 atoms, 12 k-points, spin-polarised): 4.7 min on 16 vCPUs (AMD EPYC).", "r²SCAN single point (12 atoms, 72 k-points, spin-polarised): 18 s on 4 vCPUs (AMD EPYC).", "r²SCAN ΔSCF core-level binding energy from a ground state and a core-hole run (72 atoms, 36 k-points, spin-polarised): 10 min on 16 vCPUs (AMD EPYC).", "Together these used 4.9 vCPU-hours."]}}